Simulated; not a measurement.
{"material": "amorphous Ga₈₇Mg₁₃ oxide", "family": "amorphous oxide semiconductors", "design": {"base": "Ga", "second": "Mg", "second_percent": 13, "third": null, "third_percent": 0, "fourth": null, "fourth_percent": 0}, "nominal_atomic_percent": {"Ga": 35.73, "Mg": 5.34, "O": 58.93}, "method": "One cell of this glass, which learned potentials quenched from the melt and DFT then relaxed. One cell's values scatter about the glass's. Springs kept the hot anions from pairing. So fast a quench leaves more disorder than a real glass has, and the composition may really crystallise or unmix. VASP then calculated the cells in r²SCAN+rVV10 at one k-point, without spin. A cell counts as relaxed if no force is over 0.15 eV/Å. A learned potential proposes how the ions follow a strain or a field, and directions in which it slides are pinned. That can leave one cell's modulus a fifth too high. The moduli are Voigt's averages, an upper bound. Neighbours are counted within 1.32 times the cation's usual distance to its three nearest anions, and their means are over the cations. The mean bond length averages each kind of bond's median. The formation energy is from the elements' crystals and molecules, whose runs had their own cutoff and k-meshes, with no correction. The electrons' responses are plain r²SCAN's. The spectrum is of independent electrons on a finer mesh, with the empty bands raised by HSE06's shift. Tauc's line is fitted where α is 30,000 to 200,000 per cm, and no gap is given where it ends well below the cells' lowest transitions. The index is at 633 nm, from ε∞ in a finite field, with that spectrum's dispersion.", "check_against_measurements": {"summary": "Against measurements on dense films and bulk glasses of oxides and oxynitrides, this method's mean error, and its root-mean-square error in a change, were: density 1% low and 5% (45 cases); Young's modulus 18% low and 21% (29 cases); index 1% high and 3% (34 cases); dielectric constant κ 3% low and 37% (76 cases); Tauc gap 13% low and 23% (31 cases, and 1 with no value). Over amorphous materials of all sorts, they were 1% high and 2% for 50 bond lengths, and 1% high and 13% for 53 coordination numbers. No formation energy or thermal conductivity was compared.", "properties": {"density": {"bar": "met", "least_change_taken_as_resolved": "12%"}, "Young's modulus": {"bar": "missed, with an error in a change of 21% (23% among films), against a bar of 11% and 64% for predicting no change", "least_change_taken_as_resolved": "26%"}, "refractive index": {"bar": "missed, with an error in a change of 4.1% among films, against a bar of 3.5% and 19% for predicting no change", "least_change_taken_as_resolved": "7%"}, "dielectric constant κ": {"bar": "missed, with an error in a change of 37% (45% among films), against a bar of 15% and 90% for predicting no change", "least_change_taken_as_resolved": "57%"}, "mean bond length": {"bar": "missed, with an error in a change of 2.7% among films, against a bar of 2% and 22% for predicting no change", "least_change_taken_as_resolved": "4%"}, "mean coordination number": {"bar": "missed, with an error in a change of 13% (15% among films), against a bar of 10% and 69% for predicting no change", "least_change_taken_as_resolved": "17%"}}}, "atoms_in_the_cell": {"Ga": 36, "Mg": 5, "O": 59}, "density_g_per_cm3": 4.952, "youngs_modulus_gpa": 111.1, "mean_coordination": 4.585, "mean_bond_length_angstrom": 1.896, "formation_energy_ev_per_atom": -2.103, "bulk_modulus_gpa": 101.943, "shear_modulus_gpa": 42.136, "failures": [], "structure_from_the_learned_potential": {"cubic_cell_side_angstrom": 10.648, "positions_angstrom": {"Ga": [[4.934, 1.952, 5.644], [10.088, 0.5, 5.057], [4.117, 5.967, 2.601], [6.476, 6.755, 4.355], [8.477, 5.692, 2.214], [8.072, 2.804, 6.795], [4.72, 9.253, 5.216], [6.858, 5.145, 9.3], [1.583, 7.404, 4.509], [6.882, 7.967, 7.462], [9.845, 8.803, 2.81], [3.383, 8.009, 7.428], [2.709, 6.963, 10.638], [5.865, 10.009, 10.258], [4.133, 3.621, 8.071], [6.201, 8.965, 2.51], [9.989, 3.497, 4.103], [10.245, 9.875, 10.525], [6.411, 5.016, 6.522], [2.645, 9.631, 10.044], [8.235, 0.089, 7.939], [1.686, 0.175, 6.639], [8.404, 1.034, 2.232], [4.395, 3.912, 0.565], [6.192, 3.775, 3.627], [2.252, 1.581, 1.054], [7.766, 7.49, 0.103], [5.271, 1.204, 2.077], [3.38, 5.487, 5.483], [9.837, 8.393, 6.202], [0.003, 7.434, 9.229], [1.331, 4.469, 9.305], [2.747, 9.405, 2.652], [7.315, 2.242, 10.26], [2.099, 2.023, 3.729], [1.357, 3.354, 6.51]], "Mg": [[9.68, 5.522, 6.706], [7.48, 10.184, 4.982], [10.364, 3.259, 1.218], [0.372, 1.575, 9.139], [4.869, 0.06, 7.778]], "O": [[3.922, 2.186, 4.177], [8.135, 9.151, 6.757], [7.607, 1.9, 8.433], [0.318, 3.232, 10.079], [7.362, 5.226, 3.628], [3.157, 9.862, 7.037], [8.541, 7.535, 2.367], [6.476, 8.658, 0.666], [4.611, 1.979, 7.466], [6.338, 8.623, 4.464], [4.901, 4.309, 2.427], [7.868, 4.519, 7.782], [2.504, 6.912, 6.287], [5.49, 7.145, 2.733], [2.818, 8.554, 0.968], [9.816, 4.521, 2.586], [6.611, 2.158, 2.923], [1.546, 0.56, 10.382], [5.173, 5.492, 5.078], [2.698, 5.978, 3.812], [9.253, 3.825, 5.742], [10.551, 6.971, 5.209], [3.134, 3.895, 9.575], [6.965, 7.014, 9.054], [3.643, 5.68, 0.826], [1.429, 2.829, 2.106], [9.544, 0.295, 9.221], [9.534, 1.717, 3.65], [8.572, 1.033, 6.206], [1.117, 3.438, 4.702], [4.71, 10.118, 2.424], [6.428, 0.869, 0.497], [3.193, 8.75, 4.352], [7.849, 5.666, 0.429], [7.337, 6.592, 6.1], [0.965, 8.984, 9.513], [9.79, 7.19, 7.706], [5.581, 0.187, 5.729], [6.061, 3.704, 10.242], [1.122, 6.177, 10.043], [4.211, 10.452, 9.645], [6.617, 9.897, 8.562], [9.413, 8.158, 10.41], [1.273, 0.814, 4.949], [3.14, 3.992, 6.494], [5.296, 5.054, 7.999], [1.016, 8.404, 3.029], [0.639, 4.623, 7.602], [9.791, 10.267, 1.609], [2.249, 0.479, 2.529], [6.429, 3.234, 5.621], [3.381, 7.858, 9.199], [7.399, 10.353, 2.958], [5.116, 8.231, 6.804], [0.092, 9.95, 6.667], [4.025, 2.14, 1.007], [1.377, 1.797, 7.499], [8.68, 2.269, 0.865], [9.402, 9.503, 4.491]]}}, "structure_relaxed_by_dft": {"cubic_cell_side_angstrom": 10.623, "positions_angstrom": {"Ga": [[4.941, 1.937, 5.621], [10.077, 0.501, 5.042], [4.115, 5.941, 2.604], [6.482, 6.74, 4.356], [8.466, 5.683, 2.204], [8.063, 2.8, 6.787], [4.704, 9.22, 5.213], [6.856, 5.138, 9.296], [1.564, 7.382, 4.496], [6.863, 7.95, 7.459], [9.801, 8.808, 2.785], [3.374, 7.973, 7.417], [2.706, 6.948, 0.001], [5.835, 10.007, 10.26], [4.129, 3.607, 8.057], [6.188, 8.94, 2.516], [9.986, 3.498, 4.082], [10.257, 9.879, 10.494], [6.399, 5.01, 6.521], [2.637, 9.605, 9.997], [8.198, 0.086, 7.917], [1.693, 0.169, 6.635], [8.354, 1.057, 2.228], [4.381, 3.895, 0.569], [6.21, 3.765, 3.635], [2.229, 1.585, 1.016], [7.755, 7.489, 0.118], [5.207, 1.222, 2.167], [3.367, 5.471, 5.472], [9.8, 8.371, 6.179], [10.621, 7.415, 9.197], [1.329, 4.465, 9.272], [2.726, 9.384, 2.654], [7.281, 2.232, 10.244], [2.101, 2.02, 3.69], [1.351, 3.348, 6.483]], "Mg": [[9.648, 5.52, 6.678], [7.466, 10.156, 4.978], [10.337, 3.274, 1.2], [0.334, 1.587, 9.099], [4.868, 0.065, 7.773]], "O": [[3.97, 2.091, 4.091], [8.103, 9.137, 6.736], [7.549, 1.89, 8.41], [0.288, 3.235, 10.032], [7.378, 5.211, 3.634], [3.175, 9.833, 7.024], [8.495, 7.532, 2.34], [6.437, 8.636, 0.67], [4.601, 1.964, 7.443], [6.33, 8.6, 4.466], [4.903, 4.279, 2.439], [7.864, 4.506, 7.776], [2.471, 6.88, 6.284], [5.491, 7.115, 2.726], [2.791, 8.544, 0.965], [9.826, 4.537, 2.575], [6.634, 2.147, 2.929], [1.487, 0.548, 10.344], [5.166, 5.486, 5.07], [2.681, 5.954, 3.797], [9.267, 3.807, 5.737], [10.508, 6.932, 5.194], [3.118, 3.868, 9.56], [6.953, 7.006, 9.049], [3.641, 5.658, 0.828], [1.428, 2.851, 2.072], [9.504, 0.303, 9.195], [9.529, 1.72, 3.633], [8.555, 1.035, 6.186], [1.15, 3.446, 4.666], [4.68, 10.082, 2.464], [6.408, 0.874, 0.543], [3.163, 8.716, 4.357], [7.854, 5.641, 0.417], [7.351, 6.571, 6.096], [0.975, 8.965, 9.421], [9.733, 7.173, 7.686], [5.587, 0.175, 5.733], [6.037, 3.695, 10.223], [1.115, 6.164, 10.028], [4.184, 10.471, 9.632], [6.582, 9.863, 8.553], [9.407, 8.159, 10.391], [1.299, 0.817, 4.938], [3.155, 3.948, 6.456], [5.28, 5.054, 7.996], [0.995, 8.381, 3.009], [0.65, 4.643, 7.564], [9.763, 10.272, 1.599], [2.211, 0.481, 2.497], [6.421, 3.227, 5.611], [3.413, 7.835, 9.192], [7.394, 10.315, 2.967], [5.105, 8.165, 6.777], [0.099, 9.921, 6.649], [4.009, 2.126, 1.011], [1.372, 1.798, 7.488], [8.661, 2.291, 0.857], [9.381, 9.473, 4.484]]}}, "run_times": ["melt and quench on the learned potential PET-MAD-S 1.6 (with VASP's single points, to correct its pressure), 6 runs (100 to 102 atoms): 1,604 to 2,469 s each on 16 vCPUs (AMD EPYC, Intel Xeon).", "r²SCAN+rVV10 relaxation in VASP, 6 runs (100 to 102 atoms): 449 to 2,394 s each on 16 vCPUs (AMD EPYC, Intel Xeon).", "r²SCAN response to a field in VASP, 4 runs (100 to 102 atoms): 1,132 to 2,991 s each on 16 vCPUs (AMD EPYC, Intel Xeon).", "r²SCAN+rVV10 force constants in VASP, 4 runs (100 to 102 atoms): 754 to 2,404 s each on 16 vCPUs (AMD EPYC, Intel Xeon).", "r²SCAN+rVV10 elastic constants in VASP, 6 runs (100 to 102 atoms): 1,659 to 3,484 s each on 16 vCPUs (AMD EPYC, Intel Xeon).", "HSE06 levels in VASP, 4 runs (100 to 102 atoms): 273 to 695 s each on 16 vCPUs (AMD EPYC, Intel Xeon).", "r²SCAN optical spectrum in VASP, 4 runs (100 to 102 atoms): 1,388 to 3,761 s each on 16 vCPUs (AMD EPYC, Intel Xeon)."]}